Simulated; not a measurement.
{"formula": "Sr2LaNbN4", "space_group": "Pmn2_1", "property": "phonon spectrum", "method": {"name": "harmonic phonons by finite displacements in r²SCAN", "program": "The DFT code for the forces and phonopy 4.13 for the interpolation, with our own scripts for the force constants and sums", "known_error": "In our tests of r²SCAN on insulators without moments, the highest optical frequency at Γ, without any longitudinal shift, was typically 1.3% from the measured one (91 crystals) and the entropy at 298 K 1.2% (62), with nine in ten within about 6 and 4%, but one soft polar mode was 30% too low."}, "notes": ["The force constants are from frozen waves at 8 distinct wavevectors, on a superlattice that is at least 11 Å across.", "The LO–TO splitting is from Born charges and ε∞ found by perturbation theory with r²SCAN.", "The optical frequencies at Γ are without the shift of the longitudinal modes.", "The sums over the modes are given whether or not the crystal survives to each temperature, and leave out anharmonicity and thermal expansion.", "An instability between the calculated wavevectors could be missed, as could a weak one to a uniform strain.", "The Debye temperature is that of a Debye spectrum with the same mean frequency, and can lie far from the usual one, which rests on the sound waves.", "Wavevectors q are in the reciprocal axes of the conventional cell.", "The remaining notes are on the crystal's structure and ground state.", "The gap in r²SCAN is typically 20 to 30% too narrow, by our tests."], "caution": "Some of these results are doubtful; see the notes after them.", "values": {"has_imaginary_modes": null, "highest_frequency_cm-1": 781, "optical_frequencies_at_gamma_cm-1": [56, 94, 94, 105, 106, 118, 126, 130, 134, 142, 143, 148, 157, 166, 169, 189, 197, 198, 199, 202, 212, 272, 274, 278, 288, 298, 316, 344, 375, 380, 380, 381, 417, 463, 467, 472, 501, 539, 565, 586, 589, 623, 638, 766, 766], "highest_longitudinal_frequency_at_gamma_cm-1": 772, "frequencies_at_zone_boundary_cm-1": {"q = (0, 1/2, 0)": [9, 19, 62, 78, 80, 88, 98, 111, 113, 120, 120, 135, 147, 147, 156, 158, 164, 169, 185, 190, 192, 193, 214, 221, 272, 272, 279, 284, 289, 299, 355, 365, 389, 393, 394, 427, 460, 468, 478, 508, 538, 581, 585, 600, 616, 704, 768, 769], "q = (1/2, 0, 0)": [43, 43, 63, 63, 99, 99, 114, 114, 125, 125, 131, 131, 141, 141, 152, 152, 164, 164, 187, 187, 201, 201, 215, 215, 272, 272, 290, 290, 337, 337, 363, 363, 381, 381, 388, 388, 466, 466, 483, 483, 570, 570, 605, 605, 671, 671, 766, 766], "q = (1/2, 0, 1/2)": [55, 55, 81, 81, 88, 88, 90, 90, 104, 104, 121, 121, 147, 147, 154, 154, 157, 157, 196, 196, 208, 208, 211, 211, 285, 285, 307, 307, 334, 334, 354, 354, 375, 375, 403, 403, 480, 480, 503, 503, 572, 572, 580, 580, 664, 664, 780, 780], "q = (1/2, 1/2, 0)": [60, 60, 79, 79, 87, 87, 97, 97, 125, 125, 142, 142, 149, 149, 156, 156, 162, 162, 184, 184, 195, 195, 203, 203, 266, 266, 296, 296, 328, 328, 359, 359, 368, 368, 430, 430, 463, 463, 465, 465, 559, 559, 605, 605, 673, 673, 768, 768], "q = (0, 0, 1/2)": [64, 64, 64, 64, 85, 85, 86, 86, 111, 111, 115, 115, 135, 135, 146, 146, 154, 154, 194, 194, 208, 208, 226, 226, 281, 281, 298, 298, 315, 315, 373, 373, 381, 381, 402, 402, 475, 475, 510, 510, 555, 555, 586, 586, 661, 661, 780, 780], "q = (1/2, 1/2, 1/2)": [65, 65, 79, 79, 86, 86, 105, 105, 115, 115, 117, 117, 129, 129, 141, 141, 182, 182, 193, 193, 196, 196, 210, 210, 288, 288, 308, 308, 319, 319, 348, 348, 373, 373, 420, 420, 471, 471, 478, 478, 602, 602, 604, 604, 644, 644, 780, 780], "q = (0, 1/2, 1/2)": [69, 69, 70, 70, 86, 86, 89, 89, 101, 101, 114, 114, 132, 132, 137, 137, 172, 172, 198, 198, 201, 201, 218, 218, 282, 282, 299, 299, 305, 305, 355, 355, 392, 392, 404, 404, 480, 480, 502, 502, 552, 552, 626, 626, 641, 641, 780, 780]}, "dispersion_cm-1": {"(ζ, 0, 0)": {"ζ = 0": [0, 0, 0, 56, 94, 94, 105, 106, 118, 126, 130, 134, 142, 143, 149, 157, 166, 169, 189, 197, 199, 203, 212, 238, 272, 274, 282, 288, 298, 318, 344, 380, 380, 381, 383, 417, 467, 467, 472, 501, 565, 586, 589, 623, 638, 686, 766, 766], "ζ = 1/4*": [15, 32, 51, 77, 84, 88, 111, 113, 117, 128, 132, 135, 140, 144, 152, 155, 164, 165, 187, 193, 201, 202, 210, 229, 270, 277, 280, 295, 315, 323, 350, 376, 376, 384, 386, 406, 466, 467, 474, 496, 566, 578, 593, 618, 651, 683, 766, 766], "ζ = 1/2": [43, 43, 63, 63, 99, 99, 114, 114, 125, 125, 131, 131, 141, 141, 152, 152, 164, 164, 187, 187, 201, 201, 215, 215, 272, 272, 290, 290, 337, 337, 363, 363, 381, 381, 388, 388, 466, 466, 483, 483, 570, 570, 605, 605, 671, 671, 766, 766]}, "(0, ζ, 0)": {"ζ = 0": [0, 0, 0, 56, 94, 94, 106, 106, 118, 126, 130, 134, 142, 143, 148, 157, 166, 169, 189, 197, 198, 202, 203, 235, 272, 275, 278, 288, 298, 316, 344, 375, 380, 381, 381, 451, 463, 467, 475, 501, 539, 565, 586, 589, 628, 709, 766, 770], "ζ = 1/4*": [6, 36, 44, 59, 90, 92, 99, 103, 118, 122, 129, 140, 144, 147, 151, 151, 165, 171, 188, 193, 197, 198, 207, 229, 272, 273, 279, 288, 294, 303, 348, 373, 382, 387, 389, 440, 461, 471, 473, 505, 538, 578, 584, 590, 624, 706, 767, 769], "ζ = 1/2": [9, 19, 62, 78, 80, 88, 98, 111, 113, 120, 120, 135, 147, 147, 156, 158, 164, 169, 185, 190, 192, 193, 214, 221, 272, 272, 279, 284, 289, 299, 355, 365, 389, 393, 394, 427, 460, 468, 478, 508, 538, 581, 585, 600, 616, 704, 768, 769]}, "(0, 0, ζ)": {"ζ = 0": [0, 0, 0, 56, 94, 95, 105, 106, 118, 126, 130, 134, 143, 143, 148, 157, 169, 179, 189, 198, 199, 201, 212, 242, 272, 274, 278, 290, 298, 316, 362, 375, 380, 381, 397, 417, 463, 467, 472, 502, 539, 566, 586, 623, 638, 692, 766, 772], "ζ = 1/4*": [42, 46, 63, 64, 77, 81, 95, 106, 107, 110, 113, 120, 136, 144, 152, 160, 167, 174, 190, 197, 203, 205, 213, 237, 278, 279, 286, 295, 303, 318, 365, 377, 379, 382, 401, 408, 470, 470, 488, 510, 541, 568, 576, 612, 643, 682, 773, 777], "ζ = 1/2": [64, 64, 64, 64, 85, 85, 86, 86, 111, 111, 115, 115, 135, 135, 146, 146, 154, 154, 194, 194, 208, 208, 226, 226, 281, 281, 298, 298, 315, 315, 373, 373, 381, 381, 402, 402, 475, 475, 510, 510, 555, 555, 586, 586, 661, 661, 780, 780]}}, "density_of_states": {"bin_width_cm-1": 40, "percent_of_modes": [1, 7, 12, 13, 9, 7, 2, 9, 4, 7, 3, 5, 3, 1, 5, 3, 3, 1, 0, 4]}, "mean_frequency_cm-1": 300, "mean_frequency_by_element_cm-1": {"Sr": 143, "La": 124, "Nb": 256, "N": 434}, "debye_temperature_of_the_mean_frequency_K": 576, "widest_gap_cm-1": 57, "branch_groups": [{"branches": 24, "range_cm-1": [0, 242], "kinetic_energy_percent": {"Sr": 48, "La": 24, "Nb": 18, "N": 11}}, {"branches": 6, "range_cm-1": [266, 337], "kinetic_energy_percent": {"N": 86}}, {"branches": 6, "range_cm-1": [344, 451], "kinetic_energy_percent": {"N": 91}}, {"branches": 4, "range_cm-1": [460, 513], "kinetic_energy_percent": {"N": 94}}, {"branches": 6, "range_cm-1": [538, 709], "kinetic_energy_percent": {"N": 84, "Nb": 15}}, {"branches": 2, "range_cm-1": [766, 781], "kinetic_energy_percent": {"N": 98}}], "zero_point_energy_meV_per_atom": 55.8, "vibrational_free_energy_meV_per_atom": {"50 K": 55, "100 K": 53, "200 K": 40, "298 K": 18, "600 K": -86, "1000 K": -281}, "vibrational_entropy_J_per_K_mol_atoms": {"50 K": 2.6, "100 K": 7.8, "200 K": 17.3, "298 K": 24.8, "600 K": 40.3, "1000 K": 52.6}, "isochoric_heat_capacity_J_per_K_mol_atoms": {"50 K": 4.8, "100 K": 10.5, "200 K": 17.1, "298 K": 20.3, "600 K": 23.5, "1000 K": 24.4}, "isochoric_specific_heat_at_298_K_J_per_g_K": 0.351, "mean_on_site_force_constant_N_per_m": {"Sr": 128, "La": 171, "Nb": 527, "N": 181}, "rms_displacement_along_one_axis_at_298_K_Å": null, "rms_displacement_along_one_axis_at_0_K_Å": null, "rms_displacement_by_axis_at_298_K_Å": null}, "structure": {"cell": {"a": 7.767, "b": 7.113, "c": 5.64}, "sites": [["Sr", "4b", 0.2448, 0.1664, 0], ["La", "2a", 0, 0.3614, 0.494], ["Nb", "2a", 0, 0.6736, 0.9693], ["N", "2a", 0, 0.4047, 0.0546], ["N", "2a", 0, 0.6668, 0.6284], ["N", "4b", 0.2191, 0.8053, 0.0438]], "relaxed_in": "r²SCAN", "starting_structure": "a calculated one from the Alexandria database"}, "ground_state": {"method": "r²SCAN", "program": "dft", "energy_above_hull_meV_per_atom": 21, "magnetic_order": "none"}, "notes_on_the_results": {"notes": ["No mode is imaginary at the wavevectors that were calculated. Between them the interpolation dips to 7i cm⁻¹ in a few modes, which is probably its own error.", "The mode of 9 cm⁻¹ at q = (0, 1/2, 0) is within the calculation's noise of zero, and so might be imaginary.", "The zone's boundary is listed only where a wave doubles the cell. The softest mode there has 36% of its kinetic energy on Sr, 30% on La, 20% on Nb and 13% on N, and moves the atoms mostly along a.", "The displacements are unsettled and may be far off, and the sums at 50 to 200 K are less sure than the rest, since they rest on the longest waves, which the interpolation makes too soft.", "The dispersion's lines are in the reciprocal axes of the conventional cell, and run from Γ up to the wave that doubles the primitive cell. A point with * is interpolated, which is least sure for the lowest branches, and can make a real mode imaginary. At ζ = 0 the longitudinal modes have their shift for that direction. Here the interpolation may well make the lowest modes too soft."]}, "run_times": {"this_property": ["r²SCAN single point (16 atoms, 96 k-points): 28 s on 4 vCPUs (AMD EPYC).", "r²SCAN single point, 118 runs: from 8 s (16 atoms, 96 k-points) to 52 s (32 atoms, 48 k-points) on 16 vCPUs, summing to 48 min.", "r²SCAN DFPT permittivity and Born charges with their ground state (16 atoms, 48 k-points, further k-points of its own for the field's response): 32 s on 16 vCPUs (AMD EPYC).", "phonopy, phonon spectrum and thermal properties from given force constants (16 atoms): 4 s on 4 vCPUs (AMD EPYC).", "phonopy, phonon density of states from given force constants (16 atoms): 1 s on 4 vCPUs (AMD EPYC).", "phonopy, phonon dispersion from given force constants (16 atoms): 2 s on 4 vCPUs (AMD EPYC).", "Together these used 13 vCPU-hours."]}}